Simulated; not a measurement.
{"formula": "Ce2IrIn8", "space_group": "P4/mmm", "property": "relaxed structure and formation energy", "method": {"name": "r²SCAN", "program": "dft", "known_error": "On alloys and other crystals with few anions or none in our tests, it missed measured formation enthalpies by 0.05 eV per atom and volumes by 1.5% on average."}, "notes": ["A learned potential took the relaxation's first steps, and DFT finished it. No distortion of lower symmetry was looked for, except any that an order of spins or orbitals brings, so the crystal may be unstable against one.", "The values with spin–orbit coupling rest on a further run, with no atom moved and the spins started along c. All the others leave it out.", "The hull is built from a list of measured and predicted phases of these elements, in the same method. Most of those were relaxed by a learned potential and then loosely by DFT, which in a few left the potential's cell as it was.", "In our tests the cohesive energies of 22 transition metals missed by 0.4 eV per atom on average, and a compound carries its elements' errors in proportion.", "The states at the Fermi level are averaged over about 0.1 eV.", "A label such as In1 counts that element's sites, in the structure's order.", "The formation energy is relative to fcc Ce, fcc Ir and tetragonal In.", "Our list of phases has no other structure of this formula, so none was compared.", "r²SCAN leaves the 4f electron of trivalent Ce at the Fermi level, which can make an insulator a metal. A partly filled 4f shell has several states in r²SCAN, and a calculation can end in one that is up to 0.1 eV per atom above the lowest.", "r²SCAN can give a metal moments that are too large, or that the real one lacks, and can choose the wrong order.", "The moment on Ce is the spin alone, without the orbital moment, which opposes the spin and is usually larger."], "values": {"formation_energy_eV_per_atom": -0.539, "energy_above_hull_meV_per_atom": 0, "cohesive_energy_eV_per_atom": 3.65, "band_gap_eV": 0.0, "states_at_fermi_level_per_eV_per_atom": 0.47, "unenhanced_sommerfeld_coefficient_mJ_per_K2_per_mol_of_atoms": 1.11, "density_g_per_cm3": 8.56, "volume_Å3_per_atom": 24.53, "magnetic_order": "antiferromagnetic", "kind_of_order_is_decided_in_this_method": true, "net_moment_μB_per_formula_unit": 0.0, "formation_energy_with_spin_orbit_eV_per_atom": -0.539, "band_gap_with_spin_orbit_eV": 0.0, "states_at_fermi_level_with_spin_orbit_per_eV_per_atom": 0.48, "dimensions_of_bonding": 3, "is_polar": false, "nearest_neighbours_Å": {"Ir–In": 2.77, "In–In": 2.94, "Ce–In": 3.27}, "neighbours": {"Ce": "12 In (4 at 3.27 and 8 at 3.33 Å)", "Ir": "8 In at 2.77 Å [cube]", "In1": "8 In (4 at 3.33 and 4 at 3.34 Å) and 4 Ce at 3.33 Å [cuboctahedron]", "In2": "8 In (4 at 3.26 and 4 at 3.34 Å) and 4 Ce at 3.33 Å [cuboctahedron]", "In3": "2 Ir at 2.77 Å, 7 In (1 at 2.94, 2 at 3.26 and 4 at 3.33 Å) and 2 Ce at 3.27 Å"}, "shortest_distances_of_other_pairs_Å": {"Ce–Ir": 3.73}, "lowest_mixture_of_other_formulas": [{"formula": "Ce5Ir2In19", "space_group": "P4/mmm", "share_of_atoms": 0.788, "formation_energy_eV_per_atom": -0.54, "structure_is_by_analogy": true}, {"formula": "CeIrIn5", "space_group": "P4/mmm", "share_of_atoms": 0.212, "formation_energy_eV_per_atom": -0.521, "structure_is_from": "the Materials Project"}], "energy_above_that_mixture_meV_per_atom": -3}, "measured": ["Measured at 298 K: a = 4.671 Å and c = 12.195 Å (Macaluso et al., Chemistry of Materials, 2003; COD 4000238). The relaxed volume is 1.4% larger. In the measured cell, the relaxed fractional coordinates put every atom within 0.01 Å of its measured place.", "Measurements find no magnetic order, down to 0.05 K, on a single crystal (Thompson et al., arXiv:cond-mat/0012260, 2000).", "The measured bulk modulus is 69.4 GPa, at 295 K, by high-pressure x-ray diffraction, on a powder (Kumar et al., arXiv:cond-mat/0405043, 2004).", "The measured slope of the bulk modulus with pressure is 5.73, at 295 K, by high-pressure x-ray diffraction, on a powder (Kumar et al., arXiv:cond-mat/0405043, 2004).", "The measured Sommerfeld coefficient is 1400 mJ/K² per mole of formula units, from the heat capacity, on a single crystal (Thompson et al., arXiv:cond-mat/0012260, 2000).", "Measured: Sommerfeld coefficient 127 mJ/(K² mol of atoms) (from the heat capacity, on a single crystal).", "Measured: volume 24.19 Å³/atom (298 K, diffraction)."], "structure": {"cell": {"a": 4.705, "c": 12.192}, "sites": [["Ce", "2g", 0, 0, 0.3063], ["Ir", "1a", 0, 0, 0], ["In", "2e", 0, 0.5, 0.5], ["In", "2h", 0.5, 0.5, 0.3057], ["In", "4i", 0, 0.5, 0.1204]], "relaxed_in": "r²SCAN", "before_relaxation": {"source": "a measured one from the Crystallography Open Database", "space_group": "P4/mmm", "cell": {"a": 4.671, "c": 12.195}, "sites": [["Ce", "2g", 0, 0, 0.306], ["Ir", "1a", 0, 0, 0], ["In", "2e", 0, 0.5, 0.5], ["In", "2h", 0.5, 0.5, 0.3056], ["In", "4i", 0, 0.5, 0.1199]]}}, "notes_on_the_results": {"notes": ["The relaxed crystal is itself among the listed phases, one from the Materials Project, and the Materials Project or the COD lists a sample in its space group."]}, "run_times": {"relaxation_and_ground_state": ["r²SCAN single point, 7 runs (11 atoms): from 30 s (196 k-points, light settings) to 2.3 min (196 k-points, spin-polarised, light settings) on 4 vCPUs (AMD EPYC), summing to 7.8 min.", "r²SCAN single point, 13 runs (spin-polarised): from 38 s (22 atoms, 98 k-points, light settings) to 96 s (22 atoms, 196 k-points) on 16 vCPUs (AMD EPYC), summing to 12 min.", "r²SCAN relaxation (11 atoms, 144 k-points, spin-polarised, 6 steps): 92 s on 16 vCPUs (AMD EPYC).", "r²SCAN single point with band energies (22 atoms, 196 k-points, bands at 58 k-points, spin-polarised): 97 s on 16 vCPUs (AMD EPYC).", "r²SCAN single point with density of states (22 atoms, 75 k-points, 600-point k-mesh for the density of states, spin-polarised): 50 s on 16 vCPUs (AMD EPYC).", "r²SCAN+SOC single point with density of states (22 atoms, 75 k-points, 600-point k-mesh for the density of states): 40 min on 16 vCPUs (Intel Xeon).", "Together these used 15 vCPU-hours."]}}